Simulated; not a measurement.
{"formula": "VTe2", "space_group": "R-3m", "property": "Bader charges", "method": {"name": "r²SCAN+rVV10, with Bader's analysis of the density", "program": "our DFT code", "known_error": "In our tests on over 100 crystals, our DFT code's and VASP's mean charges of an element differed by 0.01 e in the median, and by about 0.3 e at most, in perchlorates, where our DFT code's match a calculation with all the electrons."}, "notes": ["A Bader charge is not an oxidation state: in a salt it's usually smaller, and in an alloy it also counts how the atoms share the space.", "Our own script averages the atoms' charges, and gives any maximum of the density on a bond between two like atoms of a non-metal or metalloid to those atoms.", "Electrons between the atoms, as in an electride, count as an atom's unless the density has a maximum there.", "The values leave out spin–orbit coupling.", "The remaining notes are on the crystal's structure and ground state.", "r²SCAN+rVV10 can give a metal moments that are too large, or that the real one lacks, and can choose the wrong order."], "caution": "The crystal's structure or ground state is in some doubt; see the notes after the results.", "structure": {"cell": {"a": 3.618, "c": 82.852}, "sites": [["V", "6c", 0, 0, 0.0416], ["V", "6c", 0, 0, 0.4583], ["Te", "6c", 0, 0, 0.1041], ["Te", "6c", 0, 0, 0.1458], ["Te", "6c", 0, 0, 0.2708], ["Te", "6c", 0, 0, 0.3125]], "relaxed_in": "r²SCAN+rVV10", "starting_structure": "a calculated one from the Open Quantum Materials Database"}, "values": {"mean_charges_e": {"V": 1.12, "Te": -0.56}, "mean_basin_volumes_Å3": {"V": 11.6, "Te": 33.3}}, "ground_state": {"method": "r²SCAN+rVV10", "program": "our DFT code", "energy_above_hull_meV_per_atom": 138, "magnetic_order": "antiferromagnetic", "kind_of_order_is_decided_in_this_method": false}, "notes_on_the_results": {"notes": ["The remaining notes are on the crystal's structure and ground state.", "The crystal's relaxation moved far from the starting structure.", "The crystal's relaxation began in space group C222_1 with 12 atoms in the primitive cell, and ended within 0.03 Å of the higher symmetry of space group R-3m.", "The crystal lies 138 meV per atom above another structure of this formula, one built by analogy with a form of MnTe₂, in space group Pa-3.", "Another structure of this formula, one from the Materials Project in space group P-3m1, lies 34 meV per atom below the crystal.", "The magnetic order is undecided, since the lowest states are too close to rank with confidence.", "The ground state's bands, in r²SCAN+rVV10, touch or overlap only slightly, and that functional can close a real gap."]}, "run_times": {"this_property": ["Our DFT code, r²SCAN+rVV10 single point with Bader charges (12 atoms, 308 k-points, spin-polarised): 2.9 min on 16 vCPUs (AMD EPYC)."]}}